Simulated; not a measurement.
{"formula": "Ca2NiRuO6", "space_group": "C2/m", "property": "magnetic ordering temperature, exchange couplings and magnons", "method": {"name": "r²SCAN linear response, with a classical Monte Carlo", "program": "The DFT code and UppASD 6.0.2"}, "notes": ["These values belong to the calculated collinear order, which may well not be the real one, and another order would have others.", "The spins are turned slightly, with all the electrons free to relax, and the energy is mapped on E = −Σ J e·e over pairs of unit vectors, so a positive J favours parallel spins.", "The response leaves out the U with which the crystal was relaxed.", "The model leaves out anisotropy, which can hold a collinear order against a small gain.", "The Curie–Weiss temperature is much rougher than an ordering temperature, and can have the wrong sign where couplings compete.", "A coupling's neighbours are the number of such pairs that an atom of its first site has, on average.", "An element's sites are numbered as they come in the structure.", "The remaining notes are on the crystal's structure and ground state.", "r²SCAN+U can choose the wrong magnetic order, or give one to a crystal that really has none."], "caution": "Some of these results are doubtful; see the notes after them.", "structure": {"cell": {"a": 9.35, "b": 5.411, "c": 5.467, "beta": 125.38}, "sites": [["Ca", "4i", 0.2502, 0, 0.7348], ["Ni", "2a", 0, 0, 0], ["Ru", "2d", 0, 0.5, 0.5], ["O", "4i", 0.2599, 0, 0.1654], ["O", "8j", 0.0533, 0.2541, 0.3112]], "relaxed_in": "r²SCAN+U (U = 2.4 eV on Ni)", "starting_structure": "a calculated one from the Alexandria database"}, "values": {"curie_temperature_K": null, "mean_field_temperature_K": null, "curie_weiss_temperature_K": 111, "model_keeps_the_order": false, "magnon_bandwidth_meV": null, "mean_spins_with_what_they_induce_μB": {"Ni": 1.79, "Ru": 2.21}, "chief_couplings": [{"pair": "Ni–Ru", "distance_Å": 3.81, "neighbours": 2, "J_meV": -0.5}, {"pair": "Ni–Ru", "distance_Å": 3.85, "neighbours": 4, "J_meV": 10.3}, {"pair": "Ni–Ni", "distance_Å": 5.4, "neighbours": 4, "J_meV": -2.3}, {"pair": "Ni–Ni", "distance_Å": 5.4, "neighbours": 2, "J_meV": 0.7}, {"pair": "Ni–Ni", "distance_Å": 5.43, "neighbours": 4, "J_meV": -3.6}, {"pair": "Ni–Ni", "distance_Å": 7.62, "neighbours": 2, "J_meV": -9.2}, {"pair": "Ni–Ni", "distance_Å": 7.69, "neighbours": 4, "J_meV": -7.1}, {"pair": "Ru–Ru", "distance_Å": 5.43, "neighbours": 4, "J_meV": 3.7}, {"pair": "Ru–Ru", "distance_Å": 5.47, "neighbours": 2, "J_meV": -2.1}]}, "ground_state": {"method": "r²SCAN+U", "program": "dft", "energy_above_hull_meV_per_atom": 21, "magnetic_order": "ferromagnetic", "kind_of_order_is_decided_in_this_method": false}, "notes_on_the_results": {"notes": ["An oxide or a halide without a gap is often a false metal, whose couplings can be far from the real crystal's.", "In this calculation it is a metal. The moments on O1 (0.16 μB) and O2 (0.13 μB) count as induced, and not as spins. Induced moments are by Hirshfeld's partitioning.", "All of one atom's couplings add up to: Ni −24.5, Ru +65.4 meV. The model fades them out between 12 and 24 Å, and each sum is of the faded ones, though the chief couplings are given whole.", "Cooled in UppASD, the model ends in a spiral or canted state, 12 meV per spin below this order. That gain is 54.6% of the cooled state's energy. In that state the Ni–Ru pairs at 3.85 Å that are parallel in this order have a mean cosine of +0.37, and the Ni–Ni pairs at 7.69 Å that are parallel in this order have a mean cosine of −0.73.", "In a classical Monte Carlo (UppASD) the cooled state orders at 116 K, against 207 K in mean field. Since that state isn't the collinear order that was calculated, neither of its temperatures is given as a value. Couplings from small turns may not hold so far from the calculated order, so they suggest only that turning some spins would lower it.", "The response is on a k-mesh of 729 points, with a smearing of 0.1 eV.", "A metal's distant couplings converge slowly. In our test on 142 metals of up to 16 atoms, by the force theorem, a k-mesh 1.5 times as fine, with the couplings faded out by 36 Å, changed the mean-field temperature by a median 1%. It changed those stiffnesses and magnon speeds that we would give as values by a median 3%, and one in ten by over 14%, and it reversed the order's stability against small turns in 9 of the metals.", "The remaining notes are on the crystal's structure and ground state.", "The magnetic order is undecided, since the lowest states are too close to rank with confidence.", "The crystal comes out as a metal with its U, which suits insulators: a U favours moments, and an order of charges or orbitals that would open a gap can be missed.", "The ground state leaves out spin–orbit coupling, which is strong on Ru, and can change or remove the moments, and with them the order and any gap."]}, "run_times": {"this_property": ["r²SCAN single point (10 atoms, 5×5×5 k-mesh, spin-polarised, light settings): 18 s on 4 vCPUs (AMD EPYC).", "r²SCAN single point with exchange couplings (10 atoms, 9×9×9 k-mesh, spin-polarised): 5.6 min on 8 vCPUs (Intel Xeon).", "UppASD, classical Heisenberg Monte Carlo temperature scan with the model's ground state (2 spins and 1,020 couplings per cell, supercells of some thousands of spins): 5.5 min on 2 vCPUs (Intel Xeon).", "Together these used 57 vCPU-minutes."]}}